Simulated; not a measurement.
{"formula": "CaBi2MnO6", "space_group": "R3", "property": "surface energy and band edges", "of": {"face": "(1 1 -2 6)", "terminations": ["O, with Ca at 0.32 Å beneath it as cut", "O, with 2 Bi at 0.15 Å, O at 0.26 Å and MnO3 at 0.59 Å beneath it as cut"]}, "method": {"name": "r²SCAN+U (U = 1.7 eV on Mn) on a slab", "program": "dft"}, "notes": ["The slab's two sides differ, so its energy and stress are their means, and any pair of numbers is in the order of the terminations.", "With a U, the d or f electrons at a face may have several states, and no other was sought.", "The slab is bare and stoichiometric. A learned potential (PET-OMat) chose its cut and starting positions, from which r²SCAN+U relaxed it, with its middle held.", "The values leave out spin–orbit coupling.", "The remaining notes are on the crystal's structure and ground state.", "In our tests on oxides, the gap in r²SCAN with a U missed measured ones by 0.5 eV on average, and was about as often too wide as too narrow.", "With spin–orbit coupling a gap in r²SCAN+U is usually too narrow, so it needn't be nearer the real one than the gap without.", "r²SCAN+U can choose the wrong magnetic order, or give one to a crystal that really has none."], "caution": "Some of these results are doubtful; see the notes after them.", "values": {"mean_surface_energy_J_per_m2": null, "ionisation_energy_eV": null, "electron_affinity_eV": null}, "structure": {"cell": {"a": 5.716, "c": 14.227}, "sites": [["Ca", "3a", 0, 0, 0], ["Bi", "3a", 0, 0, 0.2208], ["Bi", "3a", 0, 0, 0.7238], ["Mn", "3a", 0, 0, 0.5131], ["O", "9b", 0.0482, 0.77, 0.5992], ["O", "9b", 0.0914, 0.3421, 0.1113]], "relaxed_in": "r²SCAN+U (U = 1.7 eV on Mn)", "starting_structure": "a calculated one from the Alexandria database", "slab": {"atoms": 100, "thickness_A": 18.2, "surface_cell": {"a": 8.13, "b": 9.9, "gamma": 114.0}}}, "ground_state": {"method": "r²SCAN+U", "program": "dft", "energy_above_hull_meV_per_atom": 68, "magnetic_order": "antiferromagnetic"}, "notes_on_the_results": {"notes": ["More than 3.5 Å below the face, neighbouring atoms move 0.5 Å against each other as the slab relaxes, so it may no longer be a piece of this crystal. So its figures are unreliable, and none is given as a value.", "The cut breaks 8.2 Bi–O (2.30 to 2.52 Å), 5.4 Ca–O (2.21 to 2.36 Å) and 2.7 Mn–O (1.91 to 1.93 Å) bonds per nm², for the two new faces together."], "on_the_method": {"known_error": "None applies, since it gives no value."}}, "run_times": {"this_property": ["The learned potential PET-OMat, first guess at the structure, which DFT may not use (20 atoms): 10 s on 4 vCPUs (Intel Xeon).", "The learned potential PET-OMat, screening and relaxations of candidate slabs, 9 runs: from 8 s (at most 96 atoms) to 12 min (at most 200 atoms, 8 faces) on 16 vCPUs, summing to 28 min.", "r²SCAN+U single point, 33 runs (spin-polarised): from 9 s (20 atoms, 40 k-points) to 16 min (120 atoms, 35 k-points, cell with vacuum) on 16 vCPUs, summing to 2.0 h.", "r²SCAN+U single point, 6 runs (spin-polarised, cell with vacuum): from 16 min (320 atoms, 4 k-points) to 45 min (320 atoms, 15 k-points) on 32 vCPUs (Intel Xeon), summing to 2.8 h.", "r²SCAN+U relaxation in a fixed cell, 4 runs (spin-polarised, cell with vacuum): from 2.2 min (60 atoms, 4 k-points, 7 steps) to 10 min (160 atoms, 6 k-points, 10 steps) on 16 vCPUs (AMD EPYC), summing to 18 min.", "r²SCAN+U relaxation in a fixed cell (160 atoms, 16 k-points, spin-polarised, cell with vacuum, 6 steps): 27 min on 32 vCPUs (Intel Xeon).", "r²SCAN+U single point with band energies (160 atoms, 30 k-points, bands at 14 k-points, spin-polarised, cell with vacuum): 51 min on 32 vCPUs (Intel Xeon).", "r²SCAN+U single point with band energies (20 atoms, 24 k-points, bands at 1 k-point, spin-polarised): 32 s on 4 vCPUs (Intel Xeon).", "r²SCAN+U single point with band energies (100 atoms, 12 k-points, bands at 17 k-points, spin-polarised, cell with vacuum): 5.9 min on 16 vCPUs (AMD EPYC).", "HSE06 single point with band energies (20 atoms, 24 k-points, bands at 2 k-points, spin-polarised): 82 s on 16 vCPUs (AMD EPYC).", "HSE06 single point (100 atoms, 4 k-points, spin-polarised, cell with vacuum): 20 min on 16 vCPUs (Intel Xeon).", "Together these used 182 vCPU-hours.", "These runs were for 10 cuts of its faces together."]}}